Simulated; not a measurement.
{"formula": "Mg3Pd2Zn3", "space_group": "Cmcm", "property": "plasma frequency and Fermi velocity", "method": {"name": "r²SCAN", "program": "The DFT code and BoltzTraP2 26.3.1", "known_error": "In our tests on 28 metals, its plasma frequencies missed the measured ones by 13% in the median and were mostly too high, most of all in the magnets Fe and FeSn, at 1.7 and 2.6 times the measured."}, "notes": ["BoltzTraP2 interpolated the bands from 1043 irreducible k-points. The sums over the Fermi surface are at 300 K, without spin–orbit coupling. The plasma frequency is Drude's, unscreened. All electrons are taken to have one mean free path λ, which isn't calculated. Correlations that make electrons heavier are left out."], "values": {"plasma_frequency_eV": 6.27, "rms_fermi_velocity_1e5_m_per_s": 8.46, "resistivity_times_mean_free_path_1e-16_ohm_m2": 11.5, "lowest_plasma_frequency_eV": 5.56, "highest_plasma_frequency_eV": 7.29, "resistivity_times_mean_free_path_along_best_axis_1e-16_ohm_m2": 10.2, "resistivity_times_mean_free_path_along_worst_axis_1e-16_ohm_m2": 12.7}, "structure": {"cell": {"a": 3.031, "b": 10.208, "c": 16.958}, "sites": [["Mg", "4c", 0, 0.1473, 0.25], ["Mg", "8f", 0, 0.4673, 0.117], ["Pd", "8f", 0, 0.2592, 0.6239], ["Zn", "4c", 0, 0.8789, 0.25], ["Zn", "8f", 0, 0.1374, 0.0145]], "relaxed_in": "r²SCAN", "starting_structure": "a calculated one from the Alexandria database"}, "ground_state": {"method": "r²SCAN", "program": "dft", "energy_above_hull_meV_per_atom": 106, "magnetic_order": "none"}, "notes_on_the_results": {"notes": ["The plasma frequency is 7.29 eV along c, 5.80 along b and 5.56 along a, with a root mean square of 6.27. On their own k-mesh, these sums have 0.34 states per eV and atom at the Fermi level.", "The resistivity times λ is 10.2 × 10⁻¹⁶ Ω m² along c, 11.8 along a and 12.7 along b, with a harmonic mean of 11.5."]}, "run_times": {"this_property": ["r²SCAN single point with band energies, 7 runs (16 atoms, 216 k-points): from 23 s (bands at 72 k-points) to 91 s (bands at 1,043 k-points) on 16 vCPUs (Intel Xeon), summing to 5.5 min.", "BoltzTraP2, band interpolation and Boltzmann transport, 4 runs (16 atoms): from 10 s (9 bands, 72 irreducible k-points) to 17 s (10 bands, 1,043 irreducible k-points) on 4 vCPUs (AMD EPYC), summing to 49 s.", "Together these used 92 vCPU-minutes."]}}